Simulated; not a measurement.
{"formula": "NaCmCl4", "space_group": "P-1", "property": "band gap", "method": {"name": "HSE06, without phonons or spin–orbit coupling, but for the values that name the coupling", "program": "dft", "known_error": "We have no test on such magnets, and in our tests on four magnetic dioxides of actinides HSE06 missed the measured gap by 0.3 eV on average."}, "notes": ["That is with the moments along c, and is only an estimate, since a magnet's band edges may be other states in the two methods.", "Coordinates of k are in the reciprocal axes of the conventional cell.", "The remaining notes are on the crystal's structure and ground state.", "Nearly all the compounds of Cm from which the hull is built are copies of like elements' compounds, so a missing competing phase is likelier than usual.", "r²SCAN+rVV10 can choose the wrong magnetic order, or give one to a crystal that really has none."], "values": {"band_gap_eV": 5.85, "gap_type": "indirect", "valence_top_at": "Γ", "conduction_bottom_at": "zone-boundary point k = (0.5, 0, 0)", "least_direct_gap_eV": 5.9, "least_direct_gap_at": "zone-boundary point k = (0.5, 0, 0)", "band_gap_with_spin_orbit_eV": 5.44}, "structure": {"cell": {"a": 6.562, "b": 6.73, "c": 6.97, "alpha": 89.91, "beta": 88.68, "gamma": 80.56}, "sites": [["Na", "2i", 0.2235, 0.1895, 0.0436], ["Cm", "2i", 0.2118, 0.7026, 0.4423], ["Cl", "2i", 0.0603, 0.4963, 0.7534], ["Cl", "2i", 0.0833, 0.9947, 0.7215], ["Cl", "2i", 0.4011, 0.7844, 0.1209], ["Cl", "2i", 0.4176, 0.3012, 0.3845]], "relaxed_in": "r²SCAN+rVV10", "starting_structure": "a guess, made by putting other elements into another crystal's structure, with its cell estimated from like compounds, by learned potentials and a fit to DFT's volumes"}, "ground_state": {"method": "r²SCAN+rVV10", "program": "dft", "energy_above_hull_meV_per_atom": 23, "band_gap_eV": 4.01, "band_gap_with_spin_orbit_eV": 3.6, "magnetic_order": "antiferromagnetic"}, "notes_on_the_results": {"notes": ["The gap with spin–orbit coupling is HSE06's, less the 0.41 eV that the coupling takes from the gap in r²SCAN+rVV10 on this structure."]}, "run_times": {"this_property": ["HSE06 single point with band energies (12 atoms, 3×3×3 k-mesh, bands at 7 k-points, spin-polarised): 8.0 min on 16 vCPUs (Intel Xeon)."]}}